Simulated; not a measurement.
{"formula": "La2GaGe", "space_group": "P2_1/m", "property": "electric field gradients and quadrupole couplings", "method": {"name": "r²SCAN", "program": "dft", "known_error": "In our tests on 74 crystals, none a known magnet or with a U, 83 quadrupole couplings lay typically 10% from the measured ones, but small ones can be far off, and in four salts with nearly degenerate d orbitals Fe's Mössbauer splittings were mostly 1.6 to 3 times too large."}, "notes": ["The gradients are for atoms at rest. Vzz is the tensor's principal value of largest size. A coupling is the size of eQVzz/h, for the isotope's tabulated quadrupole moment Q (Stone, IAEA, INDC(NDS)-0833, 2021). A site's number counts its element's sites in the structure's order.", "The gradients are those of the magnetic state, whose order, uneven filling of the orbitals or slight distortion can give a site a gradient or an asymmetry that the structure's symmetry forbids. Where it makes a site's atoms differ, the largest is given. An NQR line leaves out the hyperfine field of that order, which would split it.", "The remaining notes are on the crystal's structure and ground state.", "r²SCAN can give a metal moments that are too large, or that the real one lacks, and can choose the wrong order."], "caution": "Some of these results are doubtful; see the notes after them.", "values": {"sites": {"La1": {"Vzz_1e21_V_per_m2": -3.36, "asymmetry": 0.32, "isotope": "139La", "quadrupole_coupling_size_MHz": 16.8, "highest_NQR_line_MHz": 3.55}, "La2": {"Vzz_1e21_V_per_m2": -3.32, "asymmetry": 0.76, "isotope": "139La", "quadrupole_coupling_size_MHz": 16.5, "highest_NQR_line_MHz": 3.32}, "Ga": {"Vzz_1e21_V_per_m2": -6.13, "asymmetry": 0.87, "Vzz_axis": "at 90° to its shortest bond (to Ge)", "isotope": "69Ga", "quadrupole_coupling_size_MHz": 25.3, "highest_NQR_line_MHz": 14.2}, "Ge": {"Vzz_1e21_V_per_m2": -5.7, "asymmetry": 0.67, "isotope": "73Ge", "quadrupole_coupling_size_MHz": 27.0, "highest_NQR_line_MHz": 4.33}}}, "structure": {"cell": {"a": 6.195, "b": 4.187, "c": 8.954, "beta": 108.24}, "sites": [["La", "2e", 0.211, 0.25, 0.4281], ["La", "2e", 0.7118, 0.25, 0.9302], ["Ga", "2e", 0.6465, 0.25, 0.2843], ["Ge", "2e", 0.1435, 0.25, 0.7854]], "relaxed_in": "r²SCAN", "starting_structure": "a calculated one from the Alexandria database"}, "ground_state": {"method": "r²SCAN", "program": "dft", "energy_above_hull_meV_per_atom": 25, "magnetic_order": "antiferromagnetic", "kind_of_order_is_decided_in_this_method": false}, "notes_on_the_results": {"notes": ["By Löwdin's projections, Ga's p orbital along the axis of Vzz holds 0.89 electrons, and the two across it 0.72 each on average. These counts move charge from anions to cations, so they compare only between sites with like neighbours, and to about 0.03 electron. In our tests an imbalance of under 0.2 electron followed the gradient poorly.", "At La1, La2 and Ge, a coarser mesh of k-points may change the gradient by up to a quarter, or by 0.04 × 10²¹ V/m² where it is small.", "Where the asymmetry is near 1, Vzz's sign and axis say little.", "The remaining notes are on the crystal's structure and ground state.", "The magnetic order is undecided, since the lowest states are too close to rank with confidence."]}, "run_times": {"this_property": ["r²SCAN single point with electric field gradients, 2 runs (16 atoms, spin-polarised): 69 s (192 k-points) and 2.9 min (432 k-points) on 16 vCPUs (AMD EPYC).", "r²SCAN single point (16 atoms, 210 k-points, spin-polarised): 2.0 min on 16 vCPUs (AMD EPYC).", "Together these used 96 vCPU-minutes."]}}